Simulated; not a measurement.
{"material": "amorphous SiO₂/largely crystalline HfO₂ with an oxide layer of Mg, at 3.6×10¹⁴ cations/cm²", "family": "thinner and thicker dipole layers between amorphous silica and largely crystalline hafnia", "design": {"dopant": "Mg", "codopant": null, "share": 50, "cations": 4}, "added_cations_1e14_per_cm2": {"Mg": 3.63}, "method": "Learned potentials made this structure. NEP89 quenched the two films, and PET-MAD relaxed them, and then, with every mass set to 25 u, melted the middle of the stack at 5000 K, held it at 3200 K for 4.5 ps, cooled it to 1400 K in 9 ps and then to 100 K, and relaxed it. r²SCAN at 500 eV (PAW, Γ point, dipole correction) then relaxed it for up to 12 steps, towards 0.12 eV/Å. Atoms tagged 0 stayed where the potentials put them, and those tagged 2 moved as one body. The undoped stacks' and crystalline oxides' values were calculated beforehand in the DFT code, with the same PAW files. A threshold shift is the vacuum step of a blank, which is the same stack with a layer of HfO₂, less this stack's. The blank's layer has as many cations as this one. What HSE06 adds to the blank is taken from a blank with eight. No cell was tested for whether bonds still join the silica to the hafnia.", "check_against_measurements": "At this dose the method failed its check. With La, Al and Y, mean shifts from the blank were 0.165 V off, where predicting no shift gives 0.166, though the three came out in the measured order. From the stack with no layer, which wasn't the check's zero, they were 0.05 V off. The measured values were interpolated or scaled from other doses, and the other elements and quantities are unchecked at this one. Measured with Mg alone, in other stacks: −0.2 V (Ritzenthaler et al., ICICDT 2015) and −0.5 V (Sato et al., VLSI Symposium 2008), both at unknown doses.", "limits": "There is no silicon channel, gate metal or fixed charge, and the layer was put at the interface by hand. The potentials have no explicit long-range electrostatics. PET-MAD's energies favour large dipoles more than r²SCAN's do, so it probably exaggerates differences between layers. The slab's free faces can set its gap. The melt's height is fixed by an assumed volume for each oxide, which the added thickness mostly repeats.", "note": "This is one small glass. Its step scatters from glass to glass by 0.6 to 1.2 V, depending on the layer, so only the mean of many is a prediction. A state's shares are as the DFT code divides it among the atoms, and another division would give other shares.", "zero_of_the_shifts": "The blank only adds HfO₂ to HfO₂, which should shift nothing, yet its vacuum step lies 0.21 ± 0.05 V from that of the stack with no layer, for an unknown cause. So the zero of these shifts is unsure by about that much, and those from the blank were mostly more negative than the measured ones.", "threshold_shift_of_all_cells_V": {"mean": -0.235, "standard_error": 0.078, "cells": 127, "mean_from_the_stack_with_no_layer": -0.021}, "r2SCAN": {"vacuum_step_hafnia_less_silica_eV": -1.561, "slab_gap_eV": 3.899, "highest_filled_state_shares": {"O": 0.94, "Si": 0.04, "Hf": 0.01, "Mg": 0.01}, "lowest_empty_state_shares": {"O": 0.4, "Si": 0.0, "Hf": 0.6, "Mg": 0.0}, "threshold_shift_V": -0.685, "largest_force_left_eV_per_angstrom": 0.055, "dopants": {"Mg": {"effective_coordination_number": 4.15, "oxygen_bond_angstrom": 1.991, "share_of_its_oxygens_on_Si": 0.56, "share_of_its_oxygens_on_Hf": 0.62}}, "Si_O_Si_bridges": 39, "oxygens_on_one_Si": 18, "O_O_bonds": 0}, "structure_from_the_learned_potentials": {"cell_angstrom": [10.5, 10.5, 27.0], "elements": "O O O O Si Si O Si Si Si Si O O Si O O O O Si O O O Si O O O Si Si O Si Si Si Si O O O O Si O O O Si O Si O O O O Si O O O O O O Si Si O Si O O O O O Si O O O O Si O O Hf O O O O O O O O O O O O O O Hf O Hf O Hf O O Hf O O O O O Hf Hf O Hf O O O O O Hf O Hf Hf Hf O Hf O Hf O Hf O O O O O O Hf Hf Hf O Hf O O O Hf Hf Hf O O O O Hf Hf O O Mg Mg O O O Mg Mg", "tags": "11100110101111110100100100100100010101110111101110000011010011101010010111211112112221122211221212112121222222211222121212121112221211212112111211111111", "positions_angstrom": [[1.216, 3.385, 10.502], [9.954, 4.518, 13.643], [3.159, 5.224, 12.755], [1.158, 9.436, 7.1], [10.282, 9.322, 7.907], [7.193, 0.068, 11.24], [6.439, 0.707, 15.064], [3.871, 9.848, 6.415], [0.17, 3.309, 14.443], [7.702, 5.45, 6.366], [3.414, 0.378, 9.154], [4.507, 7.059, 10.809], [0.958, 6.787, 13.345], [8.409, 4.915, 13.933], [2.662, 7.989, 12.334], [5.616, 3.589, 11.303], [6.388, 6.367, 6.167], [0.745, 0.921, 11.409], [8.786, 3.986, 8.759], [4.925, 8.612, 6.245], [10.199, 4.74, 9.031], [4.45, 1.598, 8.736], [5.206, 7.167, 6.928], [6.766, 0.778, 9.913], [5.641, 7.363, 8.493], [8.546, 9.056, 5.327], [1.24, 8.38, 13.131], [4.771, 2.083, 7.223], [7.656, 3.997, 5.632], [1.16, 4.792, 9.711], [1.164, 9.407, 5.489], [3.706, 4.853, 7.823], [9.131, 0.048, 5.73], [4.784, 4.972, 9.032], [3.899, 6.18, 6.887], [8.061, 3.6, 10.151], [9.299, 10.493, 7.359], [7.002, 4.371, 11.144], [6.435, 1.029, 12.416], [8.802, 0.065, 11.505], [9.624, 7.906, 7.446], [10.283, 10.16, 11.019], [1.208, 9.398, 14.395], [8.819, 7.657, 15.099], [3.959, 10.191, 10.492], [0.422, 7.996, 5.08], [1.997, 1.122, 9.265], [6.56, 9.085, 11.483], [5.436, 6.321, 9.728], [3.931, 3.467, 6.991], [6.352, 2.299, 7.091], [4.395, 0.877, 6.18], [0.125, 0.099, 5.023], [2.744, 9.601, 5.23], [4.482, 2.112, 13.832], [1.83, 1.919, 10.698], [9.46, 7.758, 5.81], [0.18, 9.011, 12.1], [7.792, 2.586, 6.437], [8.871, 6.288, 5.59], [7.573, 4.523, 12.639], [6.46, 3.956, 17.652], [1.416, 5.971, 10.814], [8.246, 1.367, 5.447], [5.493, 0.769, 13.737], [8.867, 2.793, 7.648], [3.296, 2.113, 11.308], [2.251, 5.004, 8.522], [7.91, 5.144, 7.972], [2.13, 6.276, 12.252], [3.472, 9.816, 8.002], [10.417, 9.545, 9.519], [4.483, 0.719, 17.809], [3.247, 0.538, 16.15], [1.539, 9.419, 21.974], [8.533, 9.209, 14.659], [8.409, 9.412, 18.227], [0.04, 3.75, 16.004], [8.507, 5.853, 18.3], [6.781, 5.921, 21.977], [0.454, 9.313, 17.871], [3.485, 2.41, 18.382], [1.853, 7.669, 20.157], [9.596, 9.424, 21.924], [9.593, 5.928, 21.932], [8.696, 0.799, 16.242], [1.702, 2.92, 14.1], [5.634, 0.672, 21.546], [4.384, 4.179, 19.964], [8.226, 5.925, 20.455], [4.983, 2.488, 16.428], [7.223, 9.739, 16.56], [4.383, 0.672, 19.959], [7.109, 4.174, 20.161], [4.624, 8.835, 11.724], [7.108, 0.673, 20.161], [5.423, 9.138, 17.107], [4.339, 5.931, 21.922], [0.499, 5.923, 17.858], [10.246, 7.533, 15.834], [5.638, 4.173, 21.549], [3.186, 2.434, 15.366], [7.108, 7.673, 20.164], [4.465, 4.216, 17.768], [1.857, 0.672, 20.157], [9.636, 0.673, 19.971], [9.595, 2.423, 21.926], [6.782, 9.423, 21.977], [1.854, 4.175, 20.152], [2.971, 9.421, 20.441], [4.34, 9.424, 21.914], [10.008, 0.822, 17.901], [1.932, 9.49, 16.528], [0.391, 0.671, 21.552], [9.635, 4.175, 19.972], [5.633, 7.672, 21.55], [3.079, 4.248, 16.216], [0.392, 4.172, 21.553], [7.756, 4.285, 15.314], [0.389, 7.67, 21.555], [0.673, 0.661, 16.134], [1.538, 5.918, 21.975], [4.651, 9.907, 13.463], [1.538, 2.425, 21.968], [7.817, 7.586, 16.419], [6.485, 0.866, 17.673], [7.08, 2.459, 16.528], [2.974, 5.923, 20.444], [8.224, 9.423, 20.453], [4.341, 2.424, 21.913], [10.136, 4.051, 17.947], [6.782, 2.423, 21.973], [5.313, 6.138, 17.041], [2.772, 7.669, 16.38], [8.226, 2.423, 20.452], [9.687, 7.514, 17.853], [2.973, 2.424, 20.439], [8.584, 2.525, 18.117], [0.633, 2.387, 18.307], [9.636, 7.67, 19.971], [3.198, 5.859, 18.372], [4.259, 7.598, 17.78], [9.948, 0.237, 14.661], [4.383, 7.671, 19.961], [6.777, 5.842, 10.49], [3.988, 3.562, 12.399], [2.01, 5.85, 16.645], [8.378, 6.552, 14.044], [3.172, 9.541, 18.277], [9.768, 2.013, 13.992], [5.301, 1.844, 10.575], [7.151, 5.646, 16.867]]}, "structure_after_r2SCAN": {"cell_angstrom": [10.5, 10.5, 27.0], "elements": "O O O O Si Si O Si Si Si Si O O Si O O O O Si O O O Si O O O Si Si O Si Si Si Si O O O O Si O O O Si O Si O O O O Si O O O O O O Si Si O Si O O O O O Si O O O O Si O O Hf O O O O O O O O O O O O O O Hf O Hf O Hf O O Hf O O O O O Hf Hf O Hf O O O O O Hf O Hf Hf Hf O Hf O Hf O Hf O O O O O O Hf Hf Hf O Hf O O O Hf Hf Hf O O O O Hf Hf O O Mg Mg O O O Mg Mg", "tags": "11100110101111110100100100100100010101110111101110000011010011101010010111211112112221122211221212112121222222211222121212121112221211212112111211111111", "positions_angstrom": [[1.218, 3.331, 10.459], [10.013, 4.188, 13.675], [3.133, 5.07, 12.779], [1.158, 9.436, 7.1], [10.282, 9.322, 7.907], [7.201, -0.063, 11.198], [6.543, 0.466, 15.064], [3.871, 9.848, 6.415], [0.209, 2.973, 14.487], [7.702, 5.45, 6.366], [3.433, 0.363, 9.163], [4.498, 6.973, 10.797], [0.932, 6.654, 13.292], [8.471, 4.616, 13.955], [2.698, 7.839, 12.345], [5.624, 3.5, 11.326], [6.388, 6.367, 6.167], [0.708, 0.898, 11.392], [8.786, 3.986, 8.759], [4.925, 8.612, 6.245], [10.194, 4.734, 9.038], [4.45, 1.598, 8.736], [5.206, 7.167, 6.928], [6.781, 0.692, 9.894], [5.641, 7.363, 8.493], [8.546, 9.056, 5.327], [1.284, 8.234, 13.128], [4.771, 2.083, 7.223], [7.656, 3.997, 5.632], [1.163, 4.748, 9.694], [1.164, 9.407, 5.489], [3.706, 4.853, 7.823], [9.131, 0.048, 5.73], [4.815, 4.945, 9.004], [3.899, 6.18, 6.887], [8.054, 3.556, 10.13], [9.299, 10.493, 7.359], [7.003, 4.295, 11.15], [6.452, 0.872, 12.405], [8.797, -0.1, 11.492], [9.624, 7.906, 7.446], [10.299, 10.099, 11.029], [1.313, 9.152, 14.454], [8.937, 7.363, 15.171], [3.992, 10.163, 10.497], [0.422, 7.996, 5.08], [2.004, 1.076, 9.272], [6.546, 8.959, 11.406], [5.459, 6.284, 9.713], [3.931, 3.467, 6.991], [6.352, 2.299, 7.091], [4.395, 0.877, 6.18], [0.125, 0.099, 5.023], [2.744, 9.601, 5.23], [4.55, 1.903, 13.889], [1.822, 1.87, 10.7], [9.46, 7.758, 5.81], [0.256, 9.004, 12.161], [7.792, 2.586, 6.437], [8.871, 6.288, 5.59], [7.63, 4.372, 12.628], [6.577, 3.63, 17.7], [1.431, 5.905, 10.806], [8.246, 1.367, 5.447], [5.571, 0.57, 13.757], [8.867, 2.793, 7.648], [3.276, 2.043, 11.34], [2.251, 5.004, 8.522], [7.91, 5.144, 7.972], [2.141, 6.143, 12.247], [3.472, 9.816, 8.002], [10.449, 9.49, 9.528], [4.588, 0.386, 17.864], [3.332, 0.216, 16.217], [1.69, 9.082, 22.034], [8.606, 8.895, 14.706], [8.518, 9.098, 18.285], [0.003, 3.366, 16.049], [8.626, 5.521, 18.359], [6.932, 5.584, 22.037], [0.57, 8.986, 17.954], [3.599, 2.079, 18.444], [2.004, 7.332, 20.217], [9.748, 9.087, 21.984], [9.744, 5.591, 21.992], [8.787, 0.474, 16.299], [1.762, 2.625, 14.203], [5.785, 0.334, 21.606], [4.535, 3.841, 20.024], [8.377, 5.587, 20.515], [5.075, 2.163, 16.489], [7.331, 9.417, 16.627], [4.534, 0.334, 20.019], [7.26, 3.836, 20.221], [4.624, 8.748, 11.693], [7.259, 0.335, 20.221], [5.525, 8.812, 17.128], [4.49, 5.594, 21.982], [0.605, 5.586, 17.857], [10.378, 7.301, 15.892], [5.788, 3.836, 21.609], [3.268, 2.116, 15.441], [7.258, 7.336, 20.224], [4.586, 3.886, 17.831], [2.008, 0.334, 20.217], [9.787, 0.336, 20.031], [9.746, 2.085, 21.986], [6.933, 9.086, 22.037], [2.005, 3.838, 20.211], [3.122, 9.083, 20.501], [4.491, 9.087, 21.974], [10.11, 0.498, 17.958], [2.026, 9.164, 16.591], [0.542, 0.334, 21.612], [9.786, 3.838, 20.032], [5.784, 7.335, 21.61], [3.178, 3.927, 16.286], [0.543, 3.835, 21.613], [7.796, 3.944, 15.304], [0.54, 7.333, 21.615], [0.757, 0.336, 16.203], [1.689, 5.58, 22.035], [4.708, 9.723, 13.477], [1.689, 2.088, 22.028], [7.956, 7.262, 16.5], [6.584, 0.534, 17.709], [7.179, 2.135, 16.564], [3.125, 5.586, 20.504], [8.375, 9.086, 20.513], [4.492, 2.086, 21.973], [10.242, 3.713, 18.004], [6.933, 2.085, 22.033], [5.437, 5.818, 17.105], [2.894, 7.353, 16.428], [8.377, 2.085, 20.512], [9.812, 7.185, 17.91], [3.124, 2.087, 20.499], [8.691, 2.184, 18.191], [0.748, 2.062, 18.348], [9.787, 7.332, 20.031], [3.32, 5.536, 18.426], [4.376, 7.275, 17.829], [10.028, -0.082, 14.725], [4.534, 7.334, 20.021], [6.771, 5.778, 10.517], [4.024, 3.419, 12.475], [2.152, 5.545, 16.696], [8.489, 6.242, 14.145], [3.29, 9.204, 18.335], [9.838, 1.668, 14.01], [5.334, 1.754, 10.582], [7.269, 5.316, 16.91]]}, "run_times": ["melt and quench of 2 cells with the learned potential PET-MAD, 64 runs (152 atoms): 2,771 to 5,399 s each on 4 vCPUs (AMD EPYC, Intel Xeon).", "r²SCAN relaxation, 128 runs (152 atoms): 72 to 537 s each on 16 vCPUs (AMD EPYC, Intel Xeon).", "HSE06 single point, 4 runs (152 atoms): 340 to 747 s each on 16 vCPUs (AMD EPYC, Intel Xeon)."]}